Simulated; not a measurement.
{"formula": "Sr2Ag3RuO6", "space_group": "C2/m", "property": "magnetic ground state among collinear orders", "method": {"name": "r²SCAN", "program": "dft", "known_error": "On insulators without a U in our tests, it told rightly whether a magnet has a net moment or is an antiferromagnet in 124 of 135, missed measured ordered moments by 0.4 μB on average, and gave an order to 9 of 22 that really have none. Its competing phases and elements may have used one too. Put on one zero, their energies agreed within 0.13 meV per atom in nine of ten, but about one magnetic run in fifty ended in another state."}, "notes": ["The moments are spins alone, and a site's is that within a sphere whose radius is about 0.4 of its atom's shortest bond. That holds only a third to three quarters of a 4d or 5d ion's spin.", "A label such as O1 counts that element's sites, in the structure's order."], "caution": "Some of these results are doubtful; see the notes after them.", "structure": {"cell": {"a": 6.035, "b": 10.613, "c": 6.568, "beta": 108.94}, "sites": [["Ag", "2a", 0, 0, 0], ["Ag", "4g", 0, 0.3655, 0], ["Sr", "4h", 0, 0.1672, 0.5], ["Ru", "2d", 0, 0.5, 0.5], ["O", "4i", 0.1653, 0, 0.3272], ["O", "8j", 0.0733, 0.3646, 0.3275]], "relaxed_in": "r²SCAN", "starting_structure": "a calculated one from the Alexandria database"}, "values": {"magnetic_order": "antiferromagnetic", "kind_of_order_is_decided_in_this_method": true, "net_moment_μB_per_formula_unit": 0.0, "site_moments_μB": {"Ru": [1.59, -1.59], "O1": [0.09, -0.09], "O2": [0.09, -0.09]}, "list_of_orders": [{"order": "the ground state's order (spins opposed in none of the Ru–Ru pairs at 6.04 Å, none at 6.11 Å and all at 6.56 Å)", "energy_meV_per_magnetic_atom": -22}, {"order": "spins opposed in none of the Ru–Ru pairs at 6.04 Å, all at 6.11 Å and all at 6.56 Å", "energy_meV_per_magnetic_atom": -22}, {"order": "spins opposed in all of the Ru–Ru pairs at 6.04 Å, half at 6.11 Å and all at 6.56 Å", "energy_meV_per_magnetic_atom": -19.3}, {"order": "spins opposed in all of the Ru–Ru pairs at 6.04 Å, half at 6.11 Å and none at 6.56 Å", "energy_meV_per_magnetic_atom": -5.1}, {"order": "parallel spins", "energy_meV_per_magnetic_atom": 0}]}, "ground_state": {"method": "r²SCAN", "program": "dft", "energy_above_hull_meV_per_atom": 38}, "notes_on_the_results": {"notes": ["By their coarse meshes of k-points, the list's energies can be several meV off.", "Spins are parallel out to 6.10 Å, and opposed in all of the Ru–Ru pairs at 6.57 Å and in all at 7.34 Å. The spins form alternating (001) layers, 6.2 Å apart. With its spins parallel, the net moment is 3.00 μB per formula unit, which counts the spin outside the spheres too.", "This is the lowest state found from seven collinear starts. The list's distances and energies, per Ru, are from rougher runs with fewer k-points, on the structure relaxed from parallel spins. With the two compared states relaxed and with the full k-points, this state lies 22 meV per Ru below parallel spins. The list leaves out further states, from −2.9 up.", "Without a U, the gap in r²SCAN of a compound with moments on an open d shell can be several times too narrow.", "The ground state leaves out spin–orbit coupling, which is strong on Ru, and can change or remove the moments, and with them the order and any gap."]}}